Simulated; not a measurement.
{"film": "hydrogenated amorphous carbon (a-C:H) with 36% H", "guest": "W", "charge": "0", "method": "Plane-wave PAW DFT in our DFT code, at Γ, in fixed periodic cells with one added atom of the guest. Many starts were proposed by a learned potential, and r²SCAN found every structure here, with a cutoff of 330 eV, coarse grids and a held total spin. Energies are single points at those structures, with a free spin and the program's search for lower electronic states, in r²SCAN, r²SCAN+rVV10 and PBEsol at 570 eV, and in HSE06 and DD-PBE0 at 510 eV. (The cutoffs are smooth, and the program's warnings quote their upper ends, 10% higher.) Another method may prefer another site, spin or path than r²SCAN's. DD-PBE0 is PBE0 with 1/ε∞ of exact exchange, here 0.27. A full shell with a wide gap was tested for a magnetic state only in r²SCAN. There is no spin–orbit coupling, and no thermal or zero-point term. A cell's highest filled and lowest empty Kohn–Sham levels are given where they lie at the guest, shifted for its images, which can put them outside the gap.", "cells": "The film is modelled by 5 periodic cells, with no surface, which were chosen from 12 for a low energy and a wide gap. Each was built from chosen groups, with no dangling bond, by Wooten, Winer and Weaire's bond switching on our own rough springs, at a chosen 1.75 g/cm³, so its chemistry is assumed, and a deposited film has more defects. The learned potential PET-MAD-S 1.6 then relaxed each, with or without a brief anneal, and kept whichever of 20 or more local disturbances lowered it, and r²SCAN+rVV10 relaxed it to zero stress. This record uses 2 of them.", "check_against_measurements": "This film and charge haven't been checked. In the method's main check, which it missed, singly charged ions' barriers in SiO₂ and As₂Se₃ were about a quarter too low. Six looser comparisons were from 56% too low to 31% too high, and four disputed or doubtful measurements were missed by factors of 2 to 9.", "known_errors": "Cells' barriers scatter by a median 21% of their mean. A missed chain leaves a barrier too high, and a missed site too low. Searched twice as hard from another seed, 11 barriers under 2.8 eV moved by a mean of 7% (37% at worst). Higher ones are usually too high: 11 moved by a mean of 12% (39% at worst), mostly downwards. The RPA, at r²SCAN's structures, differed from 113 full shells' barriers by a mean of 4%, and VASP's r²SCAN from 14 barriers by 1%. In cells four times as large, 9 barriers at charge +1 moved by a mean of 1.4%, and 3 other saddles weren't found again. Real films have rarer and deeper traps, and other defects, than a few small cells do.", "film_alone": {"atoms_in_a_cell": {"C": 96, "H": 54}, "density_g_per_cm3": 1.75, "r²SCAN_permittivity_at_Γ_as_a_median_of_three_cells": {"static": 3.82, "optical": 3.73}, "gap_at_Γ_eV": {"r²SCAN": 2.42, "r²SCAN+rVV10": 2.41, "PBEsol": 2.22, "HSE06": 3.15, "DD-PBE0": 4.03}}, "definitions": "A cell's barrier is the highest top on the lowest chain of hops found that takes the guest from its lowest site to a site at least 10 Å away, and counts from the lowest site. The search, in r²SCAN, pulled the guest from the low sites in many directions, ran elastic bands between some of them, converged the saddles that mattered, and relaxed to both sides of each. The other methods were run only at the first site and r²SCAN's one or two highest tops, so they can miss their own highest. It's that atom's own barrier, with no field and no other defect. The charge is the whole cell's, and the barrier has no correction for its images. The film's strain energy is that of its atoms as they stand, with the guest taken away, over the untouched film. Its lasting change compares the last site with the first, each emptied and relaxed. Two of the film's atoms count as bonded up to 0.33 Å over their covalent radii's sum, unless both are Si, Ge, B or P and they share two or more N, O or C neighbours. A bond is listed as broken or made only if their distance also changes by over 0.5 Å, and a metal's contacts with metals, Si or Ge aren't listed.", "this_charge's_mean_energy_over_the_stablest_at_mid-gap_eV": {"r²SCAN": 0.0, "HSE06": 0.0}, "methods_spread_percent_of_r²SCAN's": 11, "methods_agree_on_the_cells'_order": true, "by_cell": {"cell 1": {"search": "7 paths that a learned potential proposed, 593 pulls (231 of them drawing together atoms of the film that had lost a bond) and 43 bands met 344 sites and 77 converged saddles, in 33,129 force calls, of which the last 289 gained little or nothing.", "r²SCAN": {"lowest_site": {"film's_bonds_changed": {"broken": {"C–H": 1}, "made": {"C–H": 1}}, "neighbours_Å": "C 2.02, C 2.08, C 2.12, C 2.14, C 2.15, C 2.26, H 2.43", "guest's_Bader_charge_e": 1.44, "cell's_moment_μB": 0, "film's_strain_energy_eV": 1.85, "atoms_within_3.6_Å_of_the_guest_xyz": "C -0.58 -1.18 -1.54; C 1.39 0.06 1.55; C 0.97 1.88 -0.14; C 1.50 -1.27 0.84; C 1.87 0.94 0.50; C 0.20 0.45 2.21; H -1.48 -0.60 -1.81; C 0.67 -0.87 -2.17; H -1.71 1.71 -0.29; C -0.45 1.66 1.89; C -0.02 2.58 0.74; C -0.78 -2.61 -1.14; H -0.25 -0.19 2.96; C -1.04 -2.78 0.36; H -2.87 -0.88 -0.03; C -1.28 2.73 -0.17; H 0.21 1.00 -2.87; C 2.82 -1.24 0.08; C 3.12 0.34 -0.05; C 1.21 -2.54 1.56; C 1.40 2.66 -1.39; H 0.88 2.30 -2.27; C 1.55 -2.16 -2.07; H -0.97 3.02 -1.18; C 0.58 0.11 -3.37; C -2.11 -2.45 1.13"}, "highest_top": {"distance_from_the_lowest_site_Å": 3.7, "film's_bonds_changed_since_then": {"broken": {"C–H": 1, "C–C": 1}, "made": {"C–H": 1}}, "neighbours_Å": "C 2.12, C 2.14, C 2.23, C 2.25, C 2.29, C 2.41, C 2.41", "guest's_Bader_charge_e": 1.36, "cell's_moment_μB": 2.0, "guest's_Hirshfeld_moment_μB": 1.62, "highest_filled_level": {"over_the_film's_valence_edge_eV": 0.96, "share_on_the_guest": 0.51}, "lowest_empty_level": {"over_the_film's_valence_edge_eV": 1.84, "share_on_the_guest": 0.28}, "film's_strain_energy_eV": 4.3, "atoms_within_3.6_Å_of_the_guest_xyz": "C 0.53 -0.48 1.99; C -0.71 -0.85 -1.83; C -1.40 0.42 -1.69; C 1.42 1.00 -1.44; C 1.40 -1.32 1.24; C -0.52 -2.35 0.09; C 0.93 -2.21 0.28; H -0.45 -0.91 2.24; C -1.18 -2.03 -1.10; C -2.42 0.90 -0.80; C 2.42 -0.10 -1.61; C 0.46 -0.68 -2.81; H -2.92 0.24 -0.10; H 1.79 2.00 -1.21; C -0.77 1.39 -2.53; C 0.59 0.89 -2.81; C 1.75 -1.11 -2.18; H -0.83 1.37 2.56; H 2.47 -1.28 1.43; H -1.11 -2.89 0.82; H -0.27 3.19 0.30; H -1.91 2.27 1.44; C 1.23 0.05 3.19"}, "hops": [{"top_eV": 3.79, "neighbours_at_the_top_Å": "H 1.64, H 1.87, C 2.16, C 2.23, C 2.24, H 2.26, C 2.72", "next_site_eV": 1.62, "neighbours_there_Å": "H 1.68, C 2.07, C 2.15, C 2.20, C 2.25, C 2.35", "guest_moves_Å": 1.5, "film's_largest_move_Å": 2.6, "lesser_sites_passed": 10}, {"top_eV": 3.59, "neighbours_at_the_top_Å": "C 2.06, C 2.10, C 2.18, C 2.20, C 2.23, C 2.24, C 2.48", "next_site_eV": 1.64, "neighbours_there_Å": "H 1.66, H 1.69, C 2.02, C 2.09, C 2.15, C 2.24, C 2.33", "guest_moves_Å": 2.2, "film's_largest_move_Å": 2.1, "lesser_sites_passed": 6}, {"neighbours_at_the_top_Å": "C 2.12, C 2.14, C 2.23, C 2.25, C 2.29, C 2.41, C 2.41", "next_site_eV": 1.38, "neighbours_there_Å": "C 2.08, C 2.13, C 2.15, C 2.16, C 2.16, C 2.25, C 2.28, C 2.30", "guest_moves_Å": 3.8, "film's_largest_move_Å": 2.2, "lesser_sites_passed": 4}, {"top_eV": 3.42, "neighbours_at_the_top_Å": "H 1.72, H 1.73, C 1.91, H 2.10", "next_site_eV": 0.51, "neighbours_there_Å": "H 1.67, H 1.73, C 1.95, C 2.15, C 2.22, C 2.35, C 2.65", "guest_moves_Å": 3.8, "film's_largest_move_Å": 2.9, "lesser_sites_passed": 6}, {"top_eV": 3.22, "top_is": "the highest point of a pull or a band, as no saddle converged", "neighbours_at_the_top_Å": "H 1.74, H 1.98, C 2.10, C 2.19, C 2.22, C 2.22, C 2.78", "next_site_eV": 0.91, "neighbours_there_Å": "H 1.70, C 2.06, C 2.08, C 2.13, C 2.19, H 2.48", "guest_moves_Å": 0.9, "film's_largest_move_Å": 2.6, "lesser_sites_passed": 2}, {"top_eV": 3.23, "neighbours_at_the_top_Å": "H 1.63, H 1.67, H 2.06, C 2.26, C 2.28, H 2.29", "next_site_eV": 1.85, "neighbours_there_Å": "H 1.68, H 1.68, H 1.69, H 1.91, C 2.13, C 2.16, H 2.19, C 2.22", "guest_moves_Å": 3.5, "film's_largest_move_Å": 2.9, "lesser_sites_passed": 5}], "film's_bonds_changed_at_the_end": {"broken": {"C–H": 6}, "made": {"C–H": 3}}, "lasting_change_in_the_film_eV": -0.09}}, "cell 2": {"search": "6 paths that a learned potential proposed, 240 pulls (71 of them drawing together atoms of the film that had lost a bond) and 5 bands met 167 sites and 20 converged saddles, in 13,396 force calls, of which the last 7,775 gained little or nothing.", "r²SCAN": {"lowest_site": {"film's_bonds_changed": {"broken": {"C–C": 2, "C–H": 1}, "made": {"C–H": 1}}, "neighbours_Å": "C 2.11, C 2.17, C 2.17, C 2.23, C 2.24, C 2.27, C 2.28, C 2.34, C 2.34", "guest's_Bader_charge_e": 1.55, "cell's_moment_μB": 0.0, "guest's_Hirshfeld_moment_μB": 0.52, "film's_strain_energy_eV": 3.81, "atoms_within_3.6_Å_of_the_guest_xyz": "C -0.31 2.06 -0.29; C -1.94 -0.77 -0.58; C 0.07 1.50 -1.57; C 0.90 1.97 0.51; C -1.46 1.63 0.46; C 1.29 0.10 1.87; C -1.08 -1.20 -1.61; C 1.45 1.11 -1.45; C 0.33 -0.93 2.13; H -2.08 -1.54 0.17; C -0.96 -0.51 2.39; H 1.14 -2.25 0.75; C -0.21 -2.29 -1.36; C 1.03 1.68 2.02; H -0.57 1.43 -2.44; H -1.09 -0.75 -2.60; C 2.09 2.05 -0.44; C 0.56 -2.37 1.68; H -1.03 0.48 2.79; H 1.99 0.73 -2.31; H 1.20 -0.79 -2.87; H 3.02 -0.82 -0.82; C -3.19 0.06 -0.70; C -2.92 1.48 -0.03; C -1.44 2.37 1.78; C -0.77 -3.07 1.23; C 2.76 -0.11 2.03; C -2.15 -1.28 2.39; C -0.23 2.18 2.69; C -0.70 -3.41 -0.34"}, "highest_top": {"distance_from_the_lowest_site_Å": 10.6, "film's_bonds_changed_since_then": {"broken": {"C–H": 1}, "made": {"C–C": 1}}, "neighbours_Å": "H 1.70, C 2.08, H 2.23, H 2.25, H 2.46", "guest's_Bader_charge_e": 0.96, "cell's_moment_μB": 4.0, "guest's_Hirshfeld_moment_μB": 3.07, "highest_filled_level": {"over_the_film's_valence_edge_eV": 0.35, "share_on_the_guest": 0.46}, "film's_strain_energy_eV": 4.78, "atoms_within_3.6_Å_of_the_guest_xyz": "H 1.45 -0.33 0.83; C 0.09 1.93 -0.76; H -0.90 -2.03 0.18; H -0.87 1.34 1.59; H 0.84 -2.31 -0.14; H 2.10 -0.57 -1.30; C -1.15 1.72 -1.53; H 0.75 -0.16 2.51; C -0.07 -2.77 0.27; C -0.21 2.21 1.69; H 2.14 1.63 -0.76; C 1.41 2.03 -1.47; C -0.22 2.95 0.35; H -0.10 -2.02 2.24; C -1.17 1.16 -2.78; H -2.79 0.30 -1.59; H -1.91 -0.60 -2.55; C 1.49 1.06 -2.68; C 2.28 -0.20 -2.32; H -1.78 -0.38 2.70; C -2.26 2.25 -0.75; H 2.49 -1.77 1.21; C 0.10 0.64 -3.31; C 0.20 -0.02 3.43; C 0.11 -2.99 1.78"}, "hops": [{"top_eV": 4.17, "neighbours_at_the_top_Å": "H 1.82, H 1.88, C 2.09, C 2.18, C 2.24, C 2.27, H 2.29", "next_site_eV": 3.47, "neighbours_there_Å": "H 1.73, C 2.12, H 2.12, C 2.12, C 2.25, H 2.25, C 2.31, C 2.32", "guest_moves_Å": 2.4, "film's_largest_move_Å": 0.9, "lesser_sites_passed": 2}, {"top_eV": 5.05, "neighbours_at_the_top_Å": "H 1.88, H 2.00, C 2.09, H 2.18, C 2.24, C 2.29, H 2.29, H 2.47, C 2.48", "next_site_eV": 3.95, "neighbours_there_Å": "H 1.70, H 1.77, C 2.10, H 2.17, H 2.20, C 2.23, C 2.31, C 2.45", "guest_moves_Å": 0.4, "film's_largest_move_Å": 1.4, "lesser_sites_passed": 1}, {"top_eV": 4.42, "neighbours_at_the_top_Å": "H 1.71, C 2.06, H 2.11, C 2.25, C 2.26, C 2.33, H 2.37, C 2.68", "next_site_eV": 2.68, "neighbours_there_Å": "H 1.78, C 2.17, C 2.17, C 2.18, C 2.24, C 2.29, H 2.33, C 2.35, C 2.39", "guest_moves_Å": 3.3, "film's_largest_move_Å": 2.8, "lesser_sites_passed": 3}, {"top_eV": 4.15, "neighbours_at_the_top_Å": "H 1.72, C 2.06, C 2.19, H 2.28, C 2.55, C 2.65", "next_site_eV": 3.82, "neighbours_there_Å": "H 1.78, C 2.18, C 2.22, H 2.25, C 2.27", "guest_moves_Å": 1.6, "film's_largest_move_Å": 1.0, "lesser_sites_passed": 3}, {"top_eV": 4.93, "neighbours_at_the_top_Å": "H 1.73, H 1.99, C 2.07, H 2.15, C 2.78", "next_site_eV": 3.6, "neighbours_there_Å": "H 1.71, C 2.04, H 2.12, C 2.26, C 2.28", "guest_moves_Å": 3.4, "film's_largest_move_Å": 4.0, "lesser_sites_passed": 1}, {"top_eV": 5.43, "neighbours_at_the_top_Å": "H 1.70, C 2.08, H 2.23, H 2.25, H 2.46", "next_site_eV": 4.45, "neighbours_there_Å": "H 1.71, C 2.13, H 2.17, C 2.27, H 2.35", "guest_moves_Å": 2.1, "film's_largest_move_Å": 1.9}], "film's_bonds_changed_at_the_end": {"broken": {"C–H": 1}, "made": {"C–C": 1}}, "lasting_change_in_the_film_eV": -0.67}}}, "doubts": ["Some of these results are doubtful; see the notes after them."], "notes_on_the_results": {"doubts": ["At the highest top in cell 1, the state in r²SCAN, r²SCAN+rVV10, HSE06 and DD-PBE0 has a moment of about 2 μB, but the structure was found with 0.", "In cell 1 the guest leaves the film damaged, so a lower way probably exists, which may be a collective one.", "The search in cell 1 was still finding lower chains or sites near its end.", "At the lowest site in cell 2, the state in r²SCAN, r²SCAN+rVV10, PBEsol, HSE06 and DD-PBE0 has a moment of about 0 μB, but the structure was found with 2.", "At the highest top in cell 2, in PBEsol, much of the spin lies in the film, away from the guest.", "At the highest top in cell 2, the state in r²SCAN, r²SCAN+rVV10, PBEsol, HSE06 and DD-PBE0 has a moment of about 4 μB, but the structure was found with 2."]}, "run_times": ["further relaxations at one charge, in r²SCAN at the searches' cutoff, in our DFT code, 2 runs (151 atoms): 121 to 123 s each on one H100.", "a stretch of the search for hops, in r²SCAN at the searches' cutoff, in our DFT code, 5 runs (151 atoms): 604 to 1,590 s each on one H100.", "searches for saddles and their ends with a learned potential, and not DFT, 4 runs (151 atoms): 939 to 1,074 s each on one shared H100.", "saddles from proposed paths, in r²SCAN at the searches' cutoff, in our DFT code, 2 runs (151 atoms): 237 to 365 s each on one H100.", "bands that could complete a lower chain, in r²SCAN at the searches' cutoff, in our DFT code (151 atoms): 76 s on one H100.", "single points in r²SCAN, with the search for lower states, in our DFT code, 8 runs (150 to 151 atoms): 179 to 1,463 s each on 8 vCPUs (AMD EPYC 9755).", "single points in r²SCAN, then r²SCAN+rVV10, then PBEsol, with the search for lower states, in our DFT code, 5 runs (151 atoms): 144 to 460 s each on 8 vCPUs (AMD EPYC 9755).", "single points in HSE06, then DD-PBE0, with the search for lower states, in our DFT code, 5 runs (151 atoms): 27 to 39 s each on one H100.", "relaxations of the film with the guest taken out, in r²SCAN at the searches' cutoff, in our DFT code, 2 runs (150 atoms): 190 to 231 s each on 4 vCPUs (AMD EPYC 9755)."]}